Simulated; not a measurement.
{"formula": "Zr2CrIr2CuAl2", "space_group": "P-4m2", "property": "Mössbauer parameters", "of": {"nucleus": "193Ir"}, "method": {"name": "r²SCAN", "program": "dft", "known_error": "These runs use the DFT code's usual PAW data, as the ground state did."}, "notes": ["The hyperfine field rests on the calculated magnetic order, leaves out its orbital and dipolar parts, which can be as large, and isn't given as a value. It has hardly been tested at this nucleus, and may be several times off.", "Spin–orbit coupling is left out, which can move the gradients at and beside Ir. In our tests it moved some heavy elements' by next to nothing, and Bi's in Bi₂Se₃ by over half.", "The gradients are those of the magnetic state, whose order, uneven filling of the orbitals or slight distortion can give a site a gradient or an asymmetry that the structure's symmetry forbids.", "The remaining notes are on the crystal's structure and ground state.", "r²SCAN puts the magnetic metals Cr, Fe and Co too low in energy beside many of their compounds, so one that has been made can seem unstable, most of all where that element is among its competing phases.", "r²SCAN can give a metal moments that are too large, or that the real one lacks, and can choose the wrong order."], "caution": "Some of these results are doubtful; see the notes after them.", "structure": {"cell": {"a": 4.38, "c": 6.564}, "sites": [["Zr", "2g", 0, 0.5, 0.2555], ["Cr", "1a", 0, 0, 0], ["Ir", "1b", 0.5, 0.5, 0], ["Ir", "1d", 0, 0, 0.5], ["Cu", "1c", 0.5, 0.5, 0.5], ["Al", "2g", 0, 0.5, 0.7421]], "relaxed_in": "r²SCAN", "starting_structure": "a calculated one from the Open Quantum Materials Database"}, "values": {"sites": {"Ir1": {"isomer_shift_mm_per_s": 0.71, "quadrupole_splitting_mm_per_s": -0.04, "contact_hyperfine_field_T": null}, "Ir2": {"isomer_shift_mm_per_s": 1.23, "quadrupole_splitting_mm_per_s": null, "contact_hyperfine_field_T": null}}, "mean_isomer_shift_mm_per_s": 0.97}, "ground_state": {"method": "r²SCAN", "program": "dft", "energy_above_hull_meV_per_atom": 72, "magnetic_order": "ferromagnetic"}, "notes_on_the_results": {"notes": ["The parameters are for atoms at rest. Velocities are for the γ ray of 73 keV. The splitting has the sign of eQVzz, for the ground level's tabulated quadrupole moment Q of +751 mb (Stone, IAEA, INDC(NDS)-0833, 2021). A site's number counts its element's sites in the structure's order.", "At Ir1, a coarser mesh of k-points changes the quadrupole splitting by 0.02 mm/s.", "So its gradient, in 10²¹ V/m², isn't given as a value: Vzz = −0.27 along c and η = 0.", "At Ir1 the calculation gives a contact hyperfine field of −42.7 T, counted as positive along the crystal's net spin moment.", "At Ir2 the calculation gives a quadrupole splitting of −0.02 mm/s, from Vzz = −0.147 along c and η = 0 (a coarser mesh of k-points changes it by 0.03 mm/s), with Vzz in 10²¹ V/m². The mesh changes the quadrupole splitting by more than its size, so it isn't given as a value.", "At Ir2 the calculation gives a contact hyperfine field of +37.9 T, counted as positive along the crystal's net spin moment.", "By Löwdin's projections in the DFT code, Ir1's d orbitals hold 8.02 electrons, and dxy + dx²−y² − (dxz + dyz)/2 − dz² is −0.06, with z along the axis of Vzz; Ir2's d orbitals hold 8.06 electrons, and dxy + dx²−y² − (dxz + dyz)/2 − dz² is +0.01, with z along the axis of Vzz. These counts move charge from anions to cations, so they compare only between sites with like neighbours, and to about 0.03 electron. A positive imbalance makes Vzz more positive, but uneven p orbitals, which aren't counted, often outweigh it.", "The isomer shift is against Ir metal, from the density at the nucleus by a straight line that is fitted to the measured shifts of 7 sites. So few sites make the known error itself unsure, and five of them are complex ions, which we calculated in salts of our own choice."]}, "run_times": {"this_property": ["r²SCAN single point with electric field gradients (8 atoms, 3,042 k-points, spin-polarised): 4.2 min on 4 vCPUs (Intel Xeon).", "r²SCAN single point with electric field gradients on a coarser k-mesh as a check (8 atoms, 1,452 k-points, spin-polarised): 1.8 min on 4 vCPUs (Intel Xeon).", "r²SCAN single point (8 atoms, 640 k-points, spin-polarised): 1.7 min on 4 vCPUs (Intel Xeon).", "Together these used 31 vCPU-minutes."]}}